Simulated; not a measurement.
{"formula": "BaMg4Sn3", "space_group": "P4/mmm", "property": "Mössbauer parameters", "of": {"nucleus": "119Sn"}, "method": {"name": "r²SCAN", "program": "dft", "known_error": "In our tests its isomer shifts missed 27 measured ones by 0.12 mm/s on average, and its splittings were typically a quarter off, and too large for tin(II)."}, "notes": ["The parameters are for atoms at rest. Velocities are for the γ ray of 23.87 keV. The splitting has the sign of eQVzz, for the excited level's tabulated quadrupole moment Q of −132 mb (Stone, IAEA, INDC(NDS)-0833, 2021). A site's number counts its element's sites in the structure's order.", "The isomer shift is against CaSnO₃ or SnO₂, from the density at the nucleus by a straight line that is fitted to the measured shifts of 27 sites. How well it ranks similar crystals hasn't been tested.", "Spin–orbit coupling is left out, which can move the gradients at and beside Sn. In our tests it moved some heavy elements' by next to nothing, and Bi's in Bi₂Se₃ by over half."], "values": {"sites": {"Sn1": {"isomer_shift_mm_per_s": 1.79, "quadrupole_splitting_mm_per_s": -0.11, "Vzz_1e21_V_per_m2": 1.34, "asymmetry": 0, "Vzz_axis": "along c"}, "Sn2": {"isomer_shift_mm_per_s": 1.8, "quadrupole_splitting_mm_per_s": -1.46, "Vzz_1e21_V_per_m2": 17.7, "asymmetry": 0, "Vzz_axis": "along c (towards a neighbouring Sn)"}}, "mean_isomer_shift_mm_per_s": 1.8}, "structure": {"cell": {"a": 4.895, "c": 9.361}, "sites": [["Ba", "1a", 0, 0, 0], ["Mg", "4i", 0, 0.5, 0.3212], ["Sn", "1b", 0, 0, 0.5], ["Sn", "2h", 0.5, 0.5, 0.1541]], "relaxed_in": "r²SCAN", "starting_structure": "a calculated one from the Alexandria database"}, "ground_state": {"method": "r²SCAN", "program": "dft", "energy_above_hull_meV_per_atom": 0, "magnetic_order": "none"}, "notes_on_the_results": {"notes": ["By Löwdin's projections, Sn1's valence shell holds 1.71 s and 4.53 p electrons, of which the p orbital along the axis of Vzz holds 1.47 electrons, and the two across it 1.53 each on average; Sn2's valence shell holds 1.52 s and 3.76 p electrons, of which the p orbital along the axis of Vzz holds 1.03 electrons, and the two across it 1.37 each on average. These counts move charge from anions to cations, so they compare only between sites with like neighbours, and to about 0.03 electron. In our tests such counts followed large changes of a gradient, but not always those of about 10%. In a few test crystals an s electron was worth about +3.6 mm/s of shift, and a p electron −0.4."]}, "run_times": {"this_property": ["r²SCAN single point with electric field gradients (8 atoms, 1,728 k-points): 11 s on 16 vCPUs (AMD EPYC).", "r²SCAN single point with electric field gradients (8 atoms, 810 k-points): 18 s on 4 vCPUs (AMD EPYC).", "r²SCAN single point (8 atoms, 384 k-points): 15 s on 4 vCPUs (AMD EPYC).", "Together these used 5.1 vCPU-minutes."]}}